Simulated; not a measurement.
{"formula": "Sc4COS2", "space_group": "P2/m", "property": "optical response and colour of a metal", "method": {"name": "r²SCAN", "program": "dft", "known_error": "In our tests on 21 metals, its reflectance near 633 nm missed the measured one by 4 percentage points in the median, but by 19 to 28 in copper, TiN and AuAl₂, and in an earlier test by 38 in VN."}, "notes": ["The spectrum is that of independent particles, without local fields or spin–orbit coupling. The free electrons' damping isn't calculated, but taken as 0.1 eV. The transitions between bands are smeared by 0.1 eV, and their lifetimes, which would smooth peaks and dips, are left out.", "A reflectance is a flat surface's at normal incidence, and the colour is that of its mirror reflection in daylight. They and ε are means over polarisations. The film is free-standing and has that mean ε, and the sunlight is AM1.5G. The sphere is far smaller than the wavelength, and a value for a range is a mean over photon energy. The dip is the lowest clear local minimum from 390 to 750 nm, and its place is only rough.", "The lowest plasmon is taken as the first energy at which ε₁ rises through zero with an ε₂ under 2, or under 5 if that zero is sharp. The strongest peak of energy loss can lie far higher. Over 8 eV ε₁ often grazes zero, so the plasmon can be many eV wide, and another zero could have counted. Its energy hasn't been tested against measurement."], "structure": {"cell": {"a": 5.906, "b": 3.421, "c": 6.134, "beta": 108.67}, "sites": [["Sc", "2m", 0.2542, 0, 0.7906], ["Sc", "2n", 0.2297, 0.5, 0.2084], ["C", "1a", 0, 0, 0], ["O", "1e", 0.5, 0.5, 0], ["S", "1f", 0, 0.5, 0.5], ["S", "1g", 0.5, 0, 0.5]], "relaxed_in": "r²SCAN", "starting_structure": "a calculated one from the Alexandria database"}, "values": {"unscreened_plasma_energy_of_free_electrons_eV": 3.82, "least_unscreened_plasma_energy_over_polarisations_eV": 3.36, "polarisation_of_plasmon_and_onset": "in the direction in which the crystal conducts best", "lowest_plasmon_eV": 18.17, "interband_onset_eV": null, "reflectance_percent": {"450 nm": 27, "550 nm": 20, "633 nm": 19, "650 nm": 21}, "permittivity_at_633_nm": {"ε1": 1.8, "ε2": 3.4}, "dip_in_reflectance": {"wavelength_nm": 600, "reflectance_percent": 17}, "interband_ε2": {"0.5 eV": 20, "0.75 eV": 16, "1 eV": 8.3, "1.25 eV": 9.0, "1.5 eV": 6.0, "2 eV": 3.2, "3 eV": 5.0, "5 eV": 6.1}, "colour_CIELAB": {"L*": 52, "a*": -2, "b*": -11, "C*": 11}, "sunlight_absorbed_by_an_opaque_piece_percent": 58, "daylight_through_a_10_nm_film_percent": 66, "width_of_hyperbolic_range_eV": 0.0, "absorption_of_a_small_sphere_in_water_um2_per_um3": {"400 to 700 nm": 17, "700 to 1350 nm": 18}, "mean_interband_ε2_from_800_to_2500_nm": 11}, "ground_state": {"method": "r²SCAN", "program": "dft", "energy_above_hull_meV_per_atom": 67, "magnetic_order": "none"}, "notes_on_the_results": {"notes": ["The free electrons' plasma energy is 3.82 eV (4.1 nearly perpendicular to the bc plane, 4.0 along b and 3.4 at 9° from c). The plasmon is given for light polarised in the direction in which the crystal conducts best. That polarisation's ε₁ first rises through zero at 1.85 eV, but with an ε₂ of 2.6 that is too damped to count as a plasmon. With such a loss a zero counts only if its width is under a fifth of its energy, and this one's width is 0.41 eV. The lowest zero that is sharp, or has little loss, is the plasmon at 18.17 eV.", "Up to 8 eV, the mean ε₂ of the transitions between bands has local peaks of 6.0 at 2.7 eV and 7.9 at 5.5 eV. For light polarised in the direction in which the crystal conducts best, the ε₂ of the transitions between bands is already over 1 at 0.3 eV, the lowest energy that is looked at, so no onset is given. A clear window, in which it stays under 1 just above the plasmon, is looked for only where the plasmon lies under 5 eV.", "At 633 nm, depending on the polarisation, the reflectance runs from 15 to 23%, a contrast of 8 points.", "Between 0.5 and 5 eV, a small sphere of it in water absorbs with its most prominent peak at 1.65 eV, where its cross-section for each volume is 36 μm² per μm³ and ε is −2.5 + 3.6i for the polarisation that absorbs most. The sphere's plasmon needs ε₁ near −3.5 and a small ε₂.", "From 1.02 eV to 1.89 eV, ε₁ is negative for one polarisation and positive for another, and that is the widest of several such stretches. But to count as hyperbolic it has to be larger in size than ε₂ in both, and no such range is 0.05 eV wide. Within that stretch it comes nearest at 1.12 eV, where ε is −14 + 10i along b and 5.1 + 7.8i at 5° from c."]}, "run_times": {"this_property": ["r²SCAN single point with independent-particle optics (8 atoms, 490 k-points, 245-point k-mesh for the optics, 91 bands, k·p interpolation between the k-points): 74 s on 4 vCPUs (AMD EPYC)."]}}